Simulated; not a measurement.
{"formula": "Ca8GaSn2", "space_group": "C2/m", "property": "Mössbauer parameters", "of": {"nucleus": "119Sn"}, "method": {"name": "r²SCAN", "program": "dft", "known_error": "In our tests its isomer shifts missed 27 measured ones by 0.12 mm/s on average, and its splittings were typically a quarter off, and too large for tin(II)."}, "notes": ["The parameters are for atoms at rest. Velocities are for the γ ray of 23.87 keV. The splitting has the sign of eQVzz, for the excited level's tabulated quadrupole moment Q of −132 mb (Stone, IAEA, INDC(NDS)-0833, 2021).", "The hyperfine field rests on the calculated magnetic order, leaves out its orbital and dipolar parts, and isn't given as a value. At Sb in Pd₂MnSb it was 15% too large (Phys. Rev. C 13, OSTI 7362589).", "The isomer shift is against CaSnO₃ or SnO₂, from the density at the nucleus by a straight line that is fitted to the measured shifts of 27 sites. How well it ranks similar crystals hasn't been tested.", "Spin–orbit coupling is left out, which can move the gradients at and beside Sn. In our tests it moved some heavy elements' by next to nothing, and Bi's in Bi₂Se₃ by over half.", "The gradients are those of the magnetic state, whose order, uneven filling of the orbitals or slight distortion can give a site a gradient or an asymmetry that the structure's symmetry forbids.", "Where the asymmetry is near 1, the signs and Vzz's axis say little."], "caution": "The crystal's structure or ground state is in some doubt; see the notes after the results.", "values": {"sites": {"Sn": {"isomer_shift_mm_per_s": 1.83, "quadrupole_splitting_mm_per_s": -0.49, "Vzz_1e21_V_per_m2": 5.32, "asymmetry": 0.86, "Vzz_axis": "towards a neighbouring Ca", "contact_hyperfine_field_T": null}}}, "structure": {"cell": {"a": 19.304, "b": 5.31, "c": 7.276, "beta": 107.23}, "sites": [["Ca", "4i", 0.094, 0, 0.4352], ["Ca", "4i", 0.1547, 0, 0.9535], ["Ca", "4i", 0.292, 0, 0.7043], ["Ca", "4i", 0.4746, 0, 0.2096], ["Ga", "2a", 0, 0, 0], ["Sn", "4i", 0.3144, 0, 0.2873]], "relaxed_in": "r²SCAN", "starting_structure": "a calculated one from the Alexandria database"}, "ground_state": {"method": "r²SCAN", "program": "dft", "energy_above_hull_meV_per_atom": 52, "magnetic_order": "ferromagnetic"}, "notes_on_the_results": {"notes": ["At Sn, a coarser mesh of k-points changes the quadrupole splitting by 0.04 mm/s.", "At Sn the calculation gives a contact hyperfine field of +13.2 T, counted as positive along the crystal's net spin moment.", "The remaining notes are on the crystal's structure and ground state.", "DFT often gives a metal weak moments that the real one lacks, so this one's may not be real."]}, "run_times": {"this_property": ["r²SCAN single point with electric field gradients, 2 runs (11 atoms, spin-polarised): 2.0 min (240 k-points) and 2.9 min (576 k-points) on 16 vCPUs (AMD EPYC).", "r²SCAN single point (11 atoms, 240 k-points, spin-polarised): 1.8 min on 16 vCPUs (AMD EPYC).", "Together these used 1.8 vCPU-hours."]}}